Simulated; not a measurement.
{"film": "amorphous In–Ga–Zn oxide (In:Ga:Zn = 3:2:1)", "defect": "one N in place of an O", "series": "N atoms in place of O in amorphous In–Ga–Zn oxide (In:Ga:Zn = 3:2:1), from site to site", "method": "Plane-wave PAW DFT in our DFT code, at the one k-point (¼, ¼, ¼) and at the film's own fixed lattice. r²SCAN found the structures, with the middle of a smooth cutoff at 330 eV in the searches and then at 540 eV. HSE06, DD-PBE0 and HISS are single points at those structures, at 510 eV. DD-PBE0 has 1/ε∞ = 0.267 of exact exchange, by the film's calculated ε∞, and HISS is a double range-separated hybrid. An even number of electrons was relaxed without spin, and then tested for a lower magnetic state in r²SCAN, but not in the hybrids. \"HSE06, relaxed\" is no single point, but has each structure converged again in HSE06. At each charge DFT relaxed starting structures about the site. Where a first round of those gave a form of the wanted sort, with an even number of electrons, a learned potential proposed more. The lowest form of that sort was taken, which needn't be the lowest in the cell. Where hops were searched, it then settled, step by step, into any lower minimum that it reaches with its charge kept, either over less than 0.2 eV or, if that minimum is no hop away, by a way no higher than its lowest hop. The film wasn't annealed about it. At −1 it's the ion N³⁻ at the chosen O's site, or within 2.5 Å of it. At 0 that N has one hole, and at +1 it's bonded to a neighbouring O, wherever the two then lie. A lone N with two holes, or one that is bonded to several O, wasn't searched. A single hole counts as trapped if two atoms have at least 0.45 of its spin in r²SCAN, by Hirshfeld's moments. r²SCAN tends to spread a hole, and to distort the film too little about it. It may find none where a hybrid would, and the hybrids' single points may bind one too weakly. That, or a missed form, would make the correlation energy U too low. A formation energy has the Fermi level at the same method's conduction edge, counts N from ½N₂ and O from ½O₂ at rest, and has Kumagai and Oba's correction for a charge's images. A level (q/q′) is the Fermi level at which those charges' lowest forms tie. Unless they say otherwise, levels are counted from the same method's conduction edge in the perfect cell, with its atoms at rest, so a positive one is in the band. The valence edge is that cell's highest filled level, and a level under it means that the holes would rather be in the band. Two charges' forms may lie at different places, and what is calculated from both then includes the energy of that move. The edges are from a 2×2×2 mesh through Γ. Electrons that spread over more than a quarter of the atoms are the band's, and give no value. Atoms' charges and spins, lengths and harmonic wavenumbers are r²SCAN's, the last with all but the defect's own atoms held. A free energy adds the ideal gases, those atoms' modes and an O₂'s spin states, less the chosen O's three modes for each O of the film that those atoms include or replace, and no other change in the film's vibrations or edges. To see whether the glass itself had relaxed, each of r²SCAN's forms was undone and relaxed, which can miss a gain. A form one hop away wasn't, and may include one. It's the end of a hop that was recorded, and others may end lower. In, Ga and Zn count as bonded to O, F or N within 2.65, 2.35 and 2.5 Å, and to Cl within 0.35 more. Two anions are bonded within 2.1 Å, or 2.3 with Cl. A metal's count of O leaves out an added O₂. Its bond to O is broken or made if it passes that length by 0.15 Å on both sides. Coordinates are in Å from the middle of the defect's anions, or from the O that has most of a lone hole, as are a form's distances to the chosen site and to other forms. The film's change leaves out any atom that is added or taken out, with its bonds.", "film's_making": "The film is modelled by 8 cubic, periodic and stoichiometric cells of 174 atoms, with no surface and no hydrogen of their own. A learned potential cooled each from a melt, at 10 K/ps from 1,900 to 700 K, at no pressure. r²SCAN relaxed the cells to zero pressure, though a cube keeps a shear stress of about 1 GPa, and aged them: it put a vacancy (neutral, and +2) or a proton at each O, or a hydride beside each metal atom, relaxed, undid that and relaxed again, and kept any form that was over 0.04 eV lower with no O–O or metal–metal bond. A wider search can still find lower ones. A sputtered or ALD film isn't made so, and its structure may differ.", "known_errors": "At 30 sites of ten such defects in three compositions, r²SCAN's search was repeated with up to twice the starts and other random shakes. Of their 55 forms, 51 kept their energy within 0.05 eV. The other four differed by 0.3 to 0.5 eV (20 to 35% of r²SCAN's mean gap), two each way, so a search can miss a lower form. In cells four times as large, relaxed again in r²SCAN at the lower cutoff and with no new search, 55 formation energies moved by 0.13 eV, and 39 levels by 0.12 (root mean squares; both about 9% of that gap). Those of charged added O, of two holes and of two trapped electrons moved by up to 0.5. At the same structures, 16 r²SCAN levels differed in VASP by 0.04 eV, and 47 formation energies by 0.08 (root mean squares; 3 and 6% of that gap). From each method's conduction edge, 27 two-electron levels of added O, and of N, F or Cl in an O's place, lay on average 0.60 eV higher in r²SCAN than in the RPA with G₀W₀'s edge, and 0.42 higher in HSE06 (20 and 14% of G₀W₀'s gap). DD-PBE0's and HISS's differed from the RPA's by 2 and 4% of it (root mean squares).", "lab_check": "No energy or level of this defect in an amorphous film was compared with a measurement, so those and their trends with composition are unchecked. In crystals, the enthalpies of making Zn₃N₂, GaN and InN from their metals' oxides and N₂, with O₂ given off, were compared with measured ones, at 298 K and with r²SCAN's harmonic modes. HSE06's were 8% too low (0.39 eV for each N; a root mean square), which misses our bar of 0.2 eV, DD-PBE0's 8%, r²SCAN's 6% and HISS's 3%. HSE06's changes between metals were off by 22% of the measured changes, within our bar of 50%. In crystalline ZnO, the (0/−1) level's depth under the conduction edge was compared with a measured optical threshold. HSE06's was 45% too shallow (0.95 eV), which misses our bar of 0.3 eV, r²SCAN's 72%, DD-PBE0's 30% and HISS's 27%, though a threshold can overstate a level's depth. There HSE06 puts most of the neutral form's hole on N, as is observed. The level's change between oxides is unchecked. HSE06's gap of amorphous InGaZnO₄ is 21% under measured ones, and DD-PBE0's and HISS's are 8 to 9% over.", "cell": {"atoms": "In36 Ga24 Zn12 O102", "side_Å": 13.03, "film's_density_g/cm³": 6.15}, "site": "cell 4, site 167 (In2GaZn), an O that was chosen at random, apart from its cell's others", "that_O_in_the_perfect_film": {"its_metals_(and_how_many_O_each_has)": "Ga at 1.91 Å (5 O), In at 2.17 Å (5 O), In at 2.21 Å (5 O), Zn at 2.24 Å (5 O)", "Bader_charge_e": -1.3, "electron's_potential_energy_over_the_mean_at_O_eV": -0.04, "atoms_within_3.5_Å_of_it_xyz": "O 0.00 0.00 0.00; Ga 0.15 1.39 1.30; In 1.56 0.73 -1.32; In -2.05 -0.22 -0.78; Zn 0.16 -2.22 -0.26; O 1.08 2.50 0.02; O -1.23 -2.36 1.07; O -0.19 0.50 2.85; O -1.45 1.19 -2.26; O -1.41 -2.01 -1.68; O 1.08 -0.73 -2.74; Zn -0.44 -1.59 2.62; O -1.30 2.66 1.18; O 2.00 -2.54 0.20; O 2.23 1.27 2.06; O -3.13 0.42 0.99"}, "cell's_gap_eV": {"r²SCAN": 1.33, "HSE06": 2.38, "DD-PBE0": 3.24, "HISS": 3.36, "HSE06, relaxed": 2.49}, "calculated_static_permittivity_in_the_correction": 14.0, "charges": [{"charge": "+1", "starting_structures": "33", "it_is": "N bonded to an O", "bonds": ["O–N at 1.499 Å"], "its_anions": [{"atom": "O", "its_metals_(and_how_many_O_each_has)": "Zn at 1.98 Å (5 O), Zn at 2.20 Å (5 O)", "Bader_charge_e": -0.84}, {"atom": "N", "its_metals_(and_how_many_O_each_has)": "Ga at 1.94 Å (4 O), In at 2.13 Å (4 O), In at 2.23 Å (5 O)", "Bader_charge_e": -0.91}], "from_the_chosen_site_Å": 0.81, "film's_change": {"furthest_move": "O by 1.78 Å", "move_over_0.5_Å": "1 O, 1 Ga and 2 Zn", "bonds_broken": "1 Ga–O and 1 Zn–O", "bonds_made": "1 In–O, 1 Ga–O and 2 Zn–O"}, "atoms_within_3.5_Å_xyz": "O 0.35 -0.62 0.23; N -0.35 0.62 -0.23; Zn -0.60 -2.10 -0.70; Ga -0.24 2.06 1.08; In 1.12 1.34 -1.60; Zn -0.81 -0.85 2.09; In -2.46 0.32 -0.89; O -2.04 -1.50 0.73; O -0.62 1.17 2.65; O 0.57 -0.05 -3.09; O -1.95 -1.38 -2.08; O 1.81 1.95 1.87; O 0.95 -1.15 2.93; O 2.99 1.17 -0.73; O 0.67 3.22 -0.18", "its_own_atoms'_wavenumbers_cm⁻¹": [819, 599, 586, 433, 288, 287], "highest_filled_Kohn–Sham_level,_where_it's_over_the_valence_edge_and_lies_at_the_defect,_from_the_conduction_edge_eV": {"r²SCAN": -0.48, "HSE06": -1.44, "DD-PBE0": -2.28, "HISS": -2.27, "HSE06, relaxed": -1.42}, "formation_energy_eV": {"r²SCAN": 5.62, "HSE06": 5.73, "DD-PBE0": 6.13, "HISS": 6.41, "HSE06, relaxed": 5.8}, "of_which_the_images'_correction_in_r²SCAN_eV": 0.05, "to_add_for_a_free_energy_eV": {"against": "1 bar of N₂ and 0.2 bar of O₂"}}, {"charge": "0", "starting_structures": "8, of which 2 shared their charge with a band, or had no bond to hold it", "its_anions": [{"atom": "N", "its_metals_(and_how_many_O_each_has)": "Ga at 1.92 Å (4 O), In at 2.14 Å (4 O), In at 2.16 Å (4 O)", "Bader_charge_e": -1.13, "spin": 0.79}], "atoms_with_at_least_0.1_of_the_hole's_spin": [{"atom": "N", "its_metals_(and_how_many_O_each_has)": "Ga at 1.92 Å (4 O), In at 2.14 Å (4 O), In at 2.16 Å (4 O)", "Bader_charge_e": -1.13, "spin": 0.79, "is_the_defect's_own_atom": true}], "from_the_chosen_site_Å": 0.19, "film's_change": {"furthest_move": "Zn by 0.67 Å", "move_over_0.5_Å": "1 Zn", "bonds_made": "1 Zn–O"}, "atoms_within_3.5_Å_xyz": "N 0.00 0.00 0.00; Ga 0.22 1.32 1.38; In 1.62 0.48 -1.32; In -1.98 -0.50 -0.71; O 1.14 2.43 0.06; O -1.44 0.94 -2.27; O -1.27 -2.42 1.02; O -0.14 0.36 2.91; Zn 0.01 -3.06 -0.33; Zn -0.41 -1.70 2.56; O -1.28 2.54 1.24; O 1.14 -0.93 -2.80; O -1.39 -2.23 -1.77; O 2.28 1.13 2.09; O -3.12 0.24 1.03; O 1.90 -2.87 0.22", "formation_energy_eV": {"r²SCAN": 4.67, "HSE06": 4.7, "DD-PBE0": 4.71, "HISS": 4.79, "HSE06, relaxed": 4.73}}, {"charge": "−1", "starting_structures": "22", "it_is": "a nitride ion", "its_anions": [{"atom": "N", "its_metals_(and_how_many_O_each_has)": "Ga at 1.88 Å (3 O), Zn at 1.97 Å (3 O), In at 2.13 Å (4 O), In at 2.16 Å (4 O)", "Bader_charge_e": -1.56}], "from_the_chosen_site_Å": 0.06, "film's_change": {"furthest_move": "Zn by 0.42 Å", "bonds_broken": "1 Zn–O"}, "atoms_within_3.5_Å_xyz": "N 0.00 0.00 0.00; Ga 0.04 1.38 1.28; Zn 0.29 -1.95 -0.02; In 1.56 0.74 -1.25; In -1.99 -0.20 -0.80; O 1.07 2.58 0.13; O -0.14 0.56 2.92; O -1.39 -2.08 -1.64; O -1.09 -2.51 1.22; O -1.49 1.15 -2.38; O 1.13 -0.72 -2.75; Zn -0.40 -1.55 2.71; O -1.33 2.71 1.24; O -3.12 0.42 1.03; O 2.08 -2.60 0.27; O 2.36 1.34 2.16", "its_own_atoms'_wavenumbers_cm⁻¹": [712, 557, 468], "highest_filled_Kohn–Sham_level,_where_it's_over_the_valence_edge_and_lies_at_the_defect,_from_the_conduction_edge_eV": {"r²SCAN": -0.81, "HSE06": -1.72, "DD-PBE0": -2.55, "HISS": -2.51, "HSE06, relaxed": -1.83}, "formation_energy_eV": {"r²SCAN": 4.15, "HSE06": 3.81, "DD-PBE0": 3.45, "HISS": 3.42, "HSE06, relaxed": 3.78}, "of_which_the_images'_correction_in_r²SCAN_eV": 0.11, "to_add_for_a_free_energy_eV": {"against": "1 bar of N₂ and 0.2 bar of O₂", "100 °C": -0.04}}], "between_the_charges'_forms_in_r²SCAN_Å": {"+1 and 0": 1.0, "+1 and −1": 0.8, "0 and −1": 0.2}, "levels_from_the_conduction_edge_eV": {"(+1/−1)": {"r²SCAN": -0.74, "HSE06": -0.96, "DD-PBE0": -1.34, "HISS": -1.5, "HSE06, relaxed": -1.01}, "(+1/0)": {"r²SCAN": -0.96, "HSE06": -1.03, "DD-PBE0": -1.42, "HISS": -1.63, "HSE06, relaxed": -1.07}, "(0/−1)": {"r²SCAN": -0.52, "HSE06": -0.89, "DD-PBE0": -1.26, "HISS": -1.37, "HSE06, relaxed": -0.95}}, "those_levels_over_the_valence_edge_eV": {"(+1/−1)": {"r²SCAN": 0.59, "HSE06": 1.42, "DD-PBE0": 1.9, "HISS": 1.86, "HSE06, relaxed": 1.48}, "(+1/0)": {"r²SCAN": 0.38, "HSE06": 1.35, "DD-PBE0": 1.82, "HISS": 1.73, "HSE06, relaxed": 1.42}, "(0/−1)": {"r²SCAN": 0.81, "HSE06": 1.49, "DD-PBE0": 1.98, "HISS": 1.99, "HSE06, relaxed": 1.54}}, "correlation_energy_U,_the_second_electron's_level_less_the_first's_eV": {"r²SCAN": 0.43, "HSE06": 0.14, "DD-PBE0": 0.16, "HISS": 0.26, "HSE06, relaxed": 0.12}, "stablest_of_these_charges_at_the_conduction_edge,_before_any_hop": {"r²SCAN": "−1", "HSE06": "−1", "DD-PBE0": "−1", "HISS": "−1", "HSE06, relaxed": "−1"}, "those_methods_agree_on_it": true, "formation_energy_of_this_site's_bare_vacancy,_before_any_settling_elsewhere,_by_charge_eV": {"+2": {"r²SCAN": 2.66, "HSE06": 2.92, "DD-PBE0": 3.71, "HISS": 4.14, "HSE06, relaxed": 2.99}, "0": {"r²SCAN": 3.93, "HSE06": 3.75, "DD-PBE0": 3.81, "HISS": 4.25, "HSE06, relaxed": 3.78}}, "energy_of_filling_it_from_½N₂,_with_electrons_at_the_conduction_edge_eV": {"from charge 0 to −1": {"r²SCAN": 0.21, "HSE06": 0.06, "DD-PBE0": -0.36, "HISS": -0.83, "HSE06, relaxed": 0.0}, "from charge +2 to −1": {"r²SCAN": 1.48, "HSE06": 0.89, "DD-PBE0": -0.26, "HISS": -0.72, "HSE06, relaxed": 0.79}}, "repeats": [{"method": "r²SCAN in VASP 6.6.1, with its usual PAW potentials (In_d, Ga_d, Zn, O and N), at 600 eV and at the same k-point and structures. Where a filled level lies within 0.5 eV of the conduction edge, the lower of a singlet and a triplet is taken. A charged cell's PBEsol start warns of BRMIX, as it begins from neutral atoms. The gases, the alignment, the gap and the edge are VASP's own, the last two from a run at Γ alone.", "cell's_gap_eV": 1.28, "formation_energy_by_charge_eV": {"+1": 5.6, "−1": 4.2}, "level_(+1/−1)_from_the_conduction_edge_eV": -0.7}], "note_on_the_runs": "A run of rough relaxations has up to four, with the time of all and the steps of the longest.", "run_times": ["rough r²SCAN relaxations of a search, in our DFT code, 32 runs (174 atoms): 93 to 3,547 s each on 4 vCPUs (AMD EPYC, Intel Xeon).", "relaxations with a learned potential, and not DFT, 2 runs (174 atoms): 7 to 8 s each on one shared H100.", "r²SCAN relaxation and single point, in our DFT code, 4 runs (174 atoms): 238 to 281 s each on 8 vCPUs (AMD EPYC).", "single points in HSE06, DD-PBE0, HISS, with the search for lower states, in our DFT code, 3 runs (174 atoms): 45 to 92 s each on one H100.", "HSE06 relaxation and single point, in our DFT code, 3 runs (174 atoms): 25 to 50 s each on one H100.", "r²SCAN force constants by finite differences, in our DFT code, 3 runs (174 atoms): 214 to 402 s each on 8 vCPUs (AMD EPYC).", "the molecule N₂ in each method, with its modes, in our DFT code (2 atoms): 489 s on 8 vCPUs (Intel Xeon).", "the molecule O₂ in each method, in our DFT code (2 atoms): 291 s on 8 vCPUs (AMD EPYC).", "rough r²SCAN relaxations of a search, in our DFT code (174 atoms): 7 s on one H200.", "r²SCAN relaxation and single point, in our DFT code (174 atoms): 12 s on one H200.", "single points in HSE06, DD-PBE0, HISS, with the search for lower states, in our DFT code (174 atoms): 38 s on one H200.", "HSE06 relaxation and single point, in our DFT code (174 atoms): 21 s on one H200.", "single points in r²SCAN, HSE06, DD-PBE0, HISS, with the search for lower states, in our DFT code (174 atoms): 120 s on one H200.", "single points in HSE06, with the search for lower states, in our DFT code (174 atoms): 36 s on one H200."]}